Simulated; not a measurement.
{"material": "Pt(001) on TiSi(210) (FeB structure)", "family": "metal films on ceramics with which they would react", "design": {"metal": "Pt(001)", "substrate": "TiSi(210)"}, "interface": "Pt(001) on TiSi(210) (FeB structure)", "metal_structure": "fcc", "model": "A clean film on a clean face, at 0 K. It is strained to a common cell with at least six of its atoms to a layer, and never to a smaller one or a multiple of that, even where the two lattices match, so it usually meets the face at many different sites. The work of adhesion is the work to part them, or twice the metal's surface energy if that is less. The contact angle follows from it by the Young–Dupré equation.", "method": "r²SCAN+rVV10 with PAW at 450 eV, in the DFT code. The learned potential PET-MAD searched for the face's reconstruction and the film's placing, and DFT relaxed the lowest that it found, with the ceramic's lower half held and the film's outer layers rigid. There is no dipole correction. Each material's crystal and surface energy, and an insulator's band edges, were calculated once beforehand, and aren't among this design's timed runs.", "check_against_measurements": {"summary": "This method failed its check. On 45 pairs that would react, changes in the work of adhesion were 1.3 J/m² from those of liquid drops, mostly read at second hand, where 0.45 was allowed and predicting none gives 0.94. Under half of the large changes had the right sign. The drops' works were divided by 0.78, for temperature. A real drop lies on the products of its reaction, while this film lies on the unreacted crystal. The angle was not scored, and the height and any barrier are unchecked.", "properties": {}}, "work_of_adhesion_J_per_m2": 4.7, "work_to_part_J_per_m2": 4.7, "work_to_part_before_sides_relax_J_per_m2": 5.21, "work_to_part_by_PET_MAD_J_per_m2": 4.17, "given_back_as_sides_relax_J_per_m2": {"film": 0.32, "ceramic": 0.19}, "contact_angle_degrees": 28, "metal_surface_energy_J_per_m2": 2.5, "ceramic_surface_energy_mean_of_both_faces_J_per_m2": 1.82, "first_layer_above_highest_ceramic_atom_angstrom": 1.44, "first_layer_to_nearest_ceramic_atom": {"Pt–Si": {"least_angstrom": 2.25, "mean_angstrom": 2.4, "film_atoms": 13, "film_atoms_near_the_least": 13, "near_means_within_angstrom": 0.35}, "Pt–Ti": {"least_angstrom": 2.48, "mean_angstrom": 2.66, "film_atoms": 13, "film_atoms_near_the_least": 11, "near_means_within_angstrom": 0.35}}, "in_the_top_angstrom_of_a_cell_of_the_bare_face": "4 Si and 4 Ti", "area_angstrom2": 97.0, "film_principal_strains": [-0.0045, -0.0274], "angle_as_laid_between_film_shortest_in_plane_bond_and_face_shortest_repeat_degrees": 33.1, "k_mesh": [3, 3, 1], "crystals": ["TiSi is indexed in Pnma, with a = 6.490 Å, b = 3.627 Å, c = 4.982 Å, as DFT relaxed it. It started from the Materials Project's entry mp-7092, which PET-MAD relaxed first."], "structure_relaxed_by_PET_MAD": {"cell_angstrom": [[-9.734, 0.0, 0.0], [0.0, -9.964, 0.0], [0.0, 0.0, 27.084]], "elements": ["Si", "Si", "Si", "Si", "Ti", "Ti", "Ti", "Ti", "Ti", "Ti", "Ti", "Ti", "Si", "Si", "Si", "Si", "Si", "Si", "Si", "Si", "Ti", "Ti", "Ti", "Ti", "Ti", "Ti", "Ti", "Ti", "Si", "Si", "Si", "Si", "Si", "Si", "Si", "Si", "Ti", "Ti", "Ti", "Ti", "Ti", "Ti", "Ti", "Ti", "Si", "Si", "Si", "Si", "Si", "Si", "Si", "Si", "Ti", "Ti", "Ti", "Ti", "Ti", "Ti", "Ti", "Ti", "Si", "Si", "Si", "Si", "Pt", "Pt", "Pt", "Pt", "Pt", "Pt", "Pt", "Pt", "Pt", "Pt", "Pt", "Pt", "Pt", "Pt", "Pt", "Pt", "Pt", "Pt", "Pt", "Pt", "Pt", "Pt", "Pt", "Pt", "Pt", "Pt", "Pt", "Pt", "Pt", "Pt", "Pt", "Pt", "Pt", "Pt", "Pt", "Pt", "Pt", "Pt", "Pt", "Pt", "Pt", "Pt", "Pt", "Pt", "Pt", "Pt", "Pt", "Pt", "Pt", "Pt", "Pt", "Pt"], "positions_angstrom": [[-8.055, -4.233, 5.5], [-8.055, -9.215, 5.5], [-3.188, -3.242, 5.5], [-3.188, -8.224, 5.5], [-5.55, -4.381, 5.908], [-5.55, -9.362, 5.908], [-0.683, -3.094, 5.908], [-0.683, -8.076, 5.908], [-7.527, -1.845, 6.324], [-7.527, -6.827, 6.324], [-2.659, -0.648, 6.324], [-2.659, -5.629, 6.324], [-0.09, -0.666, 6.177], [-0.09, -5.647, 6.177], [-4.957, -1.827, 6.176], [-4.957, -6.809, 6.176], [-1.02, -4.307, 8.049], [-1.02, -9.289, 8.049], [-5.888, -3.167, 8.049], [-5.888, -8.148, 8.049], [-3.328, -3.128, 8.169], [-3.328, -8.11, 8.169], [-8.194, -4.345, 8.169], [-8.194, -9.326, 8.169], [-0.454, -1.851, 8.676], [-0.454, -6.833, 8.676], [-5.322, -0.64, 8.676], [-5.322, -5.622, 8.676], [-2.758, -0.722, 8.822], [-2.758, -5.704, 8.822], [-7.625, -1.769, 8.822], [-7.625, -6.751, 8.822], [-8.542, -3.256, 10.461], [-8.529, -8.229, 10.453], [-3.688, -4.23, 10.438], [-3.665, -9.212, 10.471], [-6.0, -3.127, 10.639], [-5.981, -8.091, 10.635], [-1.132, -4.342, 10.621], [-1.115, -9.343, 10.615], [-3.094, -1.842, 11.183], [-3.092, -6.808, 11.179], [-7.959, -0.665, 11.165], [-7.957, -5.645, 11.283], [-5.4, -0.674, 11.2], [-5.414, -5.658, 11.268], [-0.536, -1.798, 11.24], [-0.518, -6.774, 11.162], [-1.422, -3.164, 13.029], [-1.432, -8.123, 12.871], [-6.303, -4.336, 13.118], [-6.335, -9.281, 12.948], [-8.59, -3.128, 13.016], [-8.638, -8.122, 13.006], [-3.749, -4.33, 12.963], [-3.71, -9.35, 13.072], [-5.744, -1.853, 13.364], [-5.666, -6.927, 13.476], [-0.945, -0.577, 13.451], [-0.796, -5.549, 13.309], [-3.247, -1.908, 13.723], [-3.067, -6.68, 13.727], [-8.097, -0.719, 13.73], [-8.057, -5.765, 13.994], [-10.675, -2.428, 15.303], [-4.616, -3.117, 15.37], [-2.437, -4.766, 15.305], [-8.465, -3.926, 15.506], [-6.13, -5.319, 15.459], [-4.095, -7.056, 15.691], [-1.748, -8.427, 15.185], [-9.906, -6.277, 15.6], [-7.596, -7.726, 15.418], [-5.475, -9.344, 15.165], [-3.155, -0.682, 15.6], [-9.259, -9.92, 15.561], [-6.971, -1.668, 15.584], [-1.339, -0.443, 17.585], [-5.072, -1.202, 17.56], [-2.816, -2.752, 17.532], [-8.871, -1.997, 17.581], [-6.561, -3.491, 17.594], [-4.32, -5.03, 17.579], [-2.079, -6.595, 17.582], [-10.351, -4.292, 17.569], [-8.06, -5.808, 17.623], [-5.869, -7.366, 17.633], [-3.594, -8.877, 17.612], [-9.578, -8.133, 17.602], [-7.31, -9.642, 17.568], [-10.702, -2.367, 19.621], [-4.711, -3.134, 19.621], [-2.465, -4.666, 19.621], [-8.455, -3.9, 19.621], [-6.209, -5.433, 19.621], [-3.962, -6.966, 19.621], [-1.716, -8.498, 19.621], [-9.953, -6.199, 19.621], [-7.706, -7.732, 19.621], [-5.46, -9.265, 19.621], [-3.214, -0.834, 19.621], [-9.204, -10.031, 19.621], [-6.958, -1.601, 19.621], [-1.342, -0.451, 21.584], [-5.086, -1.217, 21.584], [-2.839, -2.75, 21.584], [-8.83, -1.984, 21.584], [-6.583, -3.517, 21.584], [-4.337, -5.05, 21.584], [-2.09, -6.582, 21.584], [-10.327, -4.283, 21.584], [-8.081, -5.816, 21.584], [-5.834, -7.349, 21.584], [-3.588, -8.882, 21.584], [-9.578, -8.115, 21.584], [-7.332, -9.648, 21.584]]}, "structure_relaxed_by_DFT": {"cell_angstrom": [[-9.734, 0.0, 0.0], [0.0, -9.964, 0.0], [0.0, 0.0, 27.084]], "elements": ["Si", "Si", "Si", "Si", "Ti", "Ti", "Ti", "Ti", "Ti", "Ti", "Ti", "Ti", "Si", "Si", "Si", "Si", "Si", "Si", "Si", "Si", "Ti", "Ti", "Ti", "Ti", "Ti", "Ti", "Ti", "Ti", "Si", "Si", "Si", "Si", "Si", "Si", "Si", "Si", "Ti", "Ti", "Ti", "Ti", "Ti", "Ti", "Ti", "Ti", "Si", "Si", "Si", "Si", "Si", "Si", "Si", "Si", "Ti", "Ti", "Ti", "Ti", "Ti", "Ti", "Ti", "Ti", "Si", "Si", "Si", "Si", "Pt", "Pt", "Pt", "Pt", "Pt", "Pt", "Pt", "Pt", "Pt", "Pt", "Pt", "Pt", "Pt", "Pt", "Pt", "Pt", "Pt", "Pt", "Pt", "Pt", "Pt", "Pt", "Pt", "Pt", "Pt", "Pt", "Pt", "Pt", "Pt", "Pt", "Pt", "Pt", "Pt", "Pt", "Pt", "Pt", "Pt", "Pt", "Pt", "Pt", "Pt", "Pt", "Pt", "Pt", "Pt", "Pt", "Pt", "Pt", "Pt", "Pt", "Pt", "Pt"], "positions_angstrom": [[-8.055, -4.233, 5.5], [-8.055, -9.215, 5.5], [-3.188, -3.242, 5.5], [-3.188, -8.224, 5.5], [-5.55, -4.381, 5.908], [-5.55, -9.362, 5.908], [-0.683, -3.094, 5.908], [-0.683, -8.076, 5.908], [-7.527, -1.845, 6.324], [-7.527, -6.827, 6.324], [-2.659, -0.648, 6.324], [-2.659, -5.629, 6.324], [-0.09, -0.666, 6.177], [-0.09, -5.647, 6.177], [-4.957, -1.827, 6.176], [-4.957, -6.809, 6.176], [-1.02, -4.307, 8.049], [-1.02, -9.289, 8.049], [-5.888, -3.167, 8.049], [-5.888, -8.148, 8.049], [-3.328, -3.128, 8.169], [-3.328, -8.11, 8.169], [-8.194, -4.345, 8.169], [-8.194, -9.326, 8.169], [-0.454, -1.851, 8.676], [-0.454, -6.833, 8.676], [-5.322, -0.64, 8.676], [-5.322, -5.622, 8.676], [-2.758, -0.722, 8.822], [-2.758, -5.704, 8.822], [-7.625, -1.769, 8.822], [-7.625, -6.751, 8.822], [-8.558, -3.243, 10.465], [-8.545, -8.217, 10.466], [-3.71, -4.242, 10.433], [-3.688, -9.226, 10.463], [-6.012, -3.127, 10.638], [-6.002, -8.098, 10.64], [-1.158, -4.338, 10.627], [-1.129, -9.342, 10.609], [-3.125, -1.853, 11.154], [-3.127, -6.814, 11.14], [-7.996, -0.656, 11.136], [-7.982, -5.636, 11.267], [-5.427, -0.682, 11.185], [-5.433, -5.671, 11.247], [-0.562, -1.797, 11.226], [-0.54, -6.764, 11.149], [-1.491, -3.173, 12.976], [-1.518, -8.124, 12.778], [-6.356, -4.332, 13.038], [-6.389, -9.291, 12.907], [-8.659, -3.144, 13.033], [-8.725, -8.118, 13.042], [-3.816, -4.333, 12.952], [-3.774, -9.349, 13.053], [-5.804, -1.844, 13.333], [-5.714, -6.945, 13.423], [-1.001, -0.565, 13.403], [-0.84, -5.557, 13.28], [-3.302, -1.901, 13.688], [-3.112, -6.66, 13.675], [-8.147, -0.732, 13.68], [-8.091, -5.774, 13.96], [-10.72, -2.439, 15.247], [-4.64, -3.086, 15.345], [-2.483, -4.78, 15.277], [-8.499, -3.919, 15.469], [-6.15, -5.289, 15.372], [-4.138, -7.053, 15.637], [-1.762, -8.393, 15.104], [-9.932, -6.252, 15.572], [-7.647, -7.717, 15.416], [-5.529, -9.338, 15.148], [-3.175, -0.64, 15.547], [-9.301, -9.923, 15.508], [-7.0, -1.68, 15.548], [-1.356, -0.45, 17.534], [-5.083, -1.194, 17.508], [-2.826, -2.764, 17.464], [-8.888, -1.995, 17.522], [-6.571, -3.497, 17.541], [-4.339, -5.028, 17.511], [-2.094, -6.592, 17.522], [-10.364, -4.282, 17.516], [-8.052, -5.81, 17.561], [-5.88, -7.379, 17.585], [-3.597, -8.871, 17.561], [-9.597, -8.132, 17.546], [-7.328, -9.638, 17.504], [-10.705, -2.371, 19.536], [-4.715, -3.137, 19.536], [-2.468, -4.67, 19.536], [-8.459, -3.904, 19.536], [-6.212, -5.437, 19.536], [-3.966, -6.97, 19.536], [-1.72, -8.502, 19.536], [-9.956, -6.203, 19.536], [-7.71, -7.736, 19.536], [-5.464, -9.269, 19.536], [-3.217, -0.838, 19.536], [-9.208, -10.035, 19.536], [-6.961, -1.604, 19.536], [-1.345, -0.455, 21.499], [-5.089, -1.221, 21.499], [-2.843, -2.754, 21.499], [-8.833, -1.988, 21.499], [-6.587, -3.52, 21.499], [-4.34, -5.053, 21.499], [-2.094, -6.586, 21.499], [-10.331, -4.287, 21.499], [-8.084, -5.82, 21.499], [-5.838, -7.353, 21.499], [-3.592, -8.886, 21.499], [-9.582, -8.119, 21.499], [-7.336, -9.652, 21.499]]}, "notes_on_the_results": {"warnings": ["The ceramic itself would cleave for less than the work of adhesion, at 3.64 J/m².", "By PET-MAD's energies of known phases, these two would react, by 0.62 eV an atom. This is their contact before any new phase has grown."]}, "run_times": ["search of a film's placings with PET-MAD (116 atoms): 101 s on 16 vCPUs (AMD EPYC).", "r²SCAN+rVV10 relaxation of a slab, 5 runs (52 to 116 atoms): 51 to 778 s each on 16 vCPUs (AMD EPYC, Intel Xeon)."]}